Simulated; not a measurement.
{"formula": "HfFeIrIn", "space_group": "F-43m", "property": "relaxed structure and formation energy", "method": {"name": "r²SCAN", "program": "dft", "known_error": "On magnetic metals in our tests, it missed measured formation enthalpies by 0.08 eV per atom and volumes by 2% on average. Its competing phases and elements may have used any of our builds. Put on one zero, their energies agreed within 0.13 meV per atom in nine of ten, but about one magnetic run in fifty ended in another state."}, "notes": ["A learned potential took the relaxation's first steps, and DFT finished it. No distortion of lower symmetry was looked for, except any that an order of spins or orbitals brings, so the crystal may be unstable against one.", "The values with spin–orbit coupling rest on a further run, with no atom moved and the spins started along c. All the others leave it out.", "The hull is built from a list of measured and predicted phases of these elements, in the same method. Most of those were relaxed by a learned potential and then loosely by DFT, which in a few left the potential's cell as it was.", "In our tests the cohesive energies of 22 transition metals missed by 0.4 eV per atom on average, and a compound carries its elements' errors in proportion.", "The states at the Fermi level are averaged over about 0.1 eV.", "Our list of phases has no other structure of this formula, so none was compared.", "r²SCAN puts the magnetic metals Cr, Fe and Co too low in energy beside many of their compounds, so one that has been made can seem unstable, most of all where that element is among its competing phases. In our tests, the formation energies of CoSb, Co₂P, Zr₂Co, HfCo₂, FeGe, FeSi and Cr₃Si lay about 0.1 to 0.2 eV per atom above measured ones, but those of Pt's alloys with Cr or Fe (CrPt₃, FePt, FePt₃ and Fe₃Pt) lay about as far below.", "r²SCAN can give a metal moments that are too large, or that the real one lacks, and can choose the wrong order."], "values": {"formation_energy_eV_per_atom": -0.412, "energy_above_hull_meV_per_atom": 135, "cohesive_energy_eV_per_atom": 5.55, "band_gap_eV": 0.0, "states_at_fermi_level_per_eV_per_atom": 0.43, "unenhanced_sommerfeld_coefficient_mJ_per_K2_per_mol_of_atoms": 1.02, "density_g_per_cm3": 13.58, "volume_Å3_per_atom": 16.55, "magnetic_order": "antiferromagnetic", "kind_of_order_is_decided_in_this_method": true, "net_moment_μB_per_formula_unit": 0.0, "formation_energy_with_spin_orbit_eV_per_atom": -0.414, "band_gap_with_spin_orbit_eV": 0.0, "states_at_fermi_level_with_spin_orbit_per_eV_per_atom": 0.46, "dimensions_of_bonding": 3, "is_polar": false, "nearest_neighbours_Å": {"Fe–In": 2.78, "Hf–Fe": 2.78, "Hf–Ir": 2.78}, "neighbours": {"Hf": "4 Ir at 2.78 Å, 4 Fe at 2.78 Å and 6 In at 3.21 Å", "Fe": "4 Hf at 2.78 Å, 4 In at 2.78 Å and 6 Ir at 3.21 Å", "Ir": "4 Hf at 2.78 Å, 4 In at 2.78 Å and 6 Fe at 3.21 Å", "In": "4 Fe at 2.78 Å, 4 Ir at 2.78 Å and 6 Hf at 3.21 Å"}, "lowest_mixture_of_other_formulas": [{"formula": "Hf3Ir2In3", "space_group": "P-62m", "share_of_atoms": 0.4, "formation_energy_eV_per_atom": -0.692, "structure_is_from": "OQMD"}, {"formula": "Hf2Ir3In2", "space_group": "R-3m", "share_of_atoms": 0.35, "formation_energy_eV_per_atom": -0.773, "structure_is_by_analogy": true}, {"formula": "Fe", "share_of_atoms": 0.25}], "energy_above_that_mixture_meV_per_atom": 135}, "structure": {"cell": {"a": 6.421}, "sites": [["Hf", "4a", 0, 0, 0], ["Fe", "4c", 0.25, 0.25, 0.25], ["Ir", "4d", 0.75, 0.75, 0.75], ["In", "4b", 0.5, 0.5, 0.5]], "relaxed_in": "r²SCAN", "before_relaxation": {"source": "a calculated one from the Open Quantum Materials Database", "space_group": "F-43m", "cell": {"a": 6.376}, "sites": [["Hf", "4a", 0, 0, 0], ["Fe", "4c", 0.25, 0.25, 0.25], ["Ir", "4d", 0.75, 0.75, 0.75], ["In", "4b", 0.5, 0.5, 0.5]]}}, "notes_on_the_results": {"notes": ["The formation energy is relative to hcp Hf, ferromagnetic bcc Fe, fcc Ir and tetragonal In."]}, "run_times": {"relaxation_and_ground_state": ["The learned potential PET-OMat, first guess at the structure, which DFT may not use (4 atoms): 11 s on 4 vCPUs (Intel Xeon).", "r²SCAN single point, 6 runs: from 6 s (4 atoms, 8×8×8 k-mesh, light settings) to 49 s (16 atoms, 128 k-points, spin-polarised, light settings) on 4 vCPUs (AMD EPYC), summing to 2.1 min.", "r²SCAN single point (16 atoms, 864 k-points, spin-polarised): 66 s on 16 vCPUs (AMD EPYC).", "r²SCAN relaxation (4 atoms, 9×9×9 k-mesh, spin-polarised, 5 steps): 19 s on 4 vCPUs (AMD EPYC).", "r²SCAN relaxation, 2 runs (spin-polarised, 5 steps): 16 s (4 atoms, 15×15×15 k-mesh) and 1.7 min (16 atoms, 864 k-points) on 16 vCPUs (AMD EPYC).", "r²SCAN single point, 4 runs (spin-polarised, light settings): from 14 s (4 atoms, 432 k-points) to 51 s (8 atoms, 216 k-points) on 4 vCPUs (AMD EPYC), summing to 2.1 min.", "r²SCAN single point (8 atoms, 1,728 k-points, spin-polarised): 50 s on 16 vCPUs (AMD EPYC).", "r²SCAN relaxation (8 atoms, 256 k-points, spin-polarised, 4 steps): 46 s on 16 vCPUs (AMD EPYC).", "r²SCAN single point with band energies (16 atoms, 864 k-points, bands at 90 k-points, spin-polarised): 79 s on 16 vCPUs (AMD EPYC).", "r²SCAN single point with density of states (16 atoms, 75 k-points, 600-point k-mesh for the density of states, spin-polarised): 34 s on 16 vCPUs (AMD EPYC).", "r²SCAN+SOC single point with density of states (16 atoms, 75 k-points, 600-point k-mesh for the density of states): 60 s on 16 vCPUs (AMD EPYC).", "Together these used 2.3 vCPU-hours."]}}